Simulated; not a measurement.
{"formula": "Hf2SnC", "space_group": "P6_3/mmc", "property": "core-level shift in X-ray photoemission", "of": {"line": "Sn 3d", "reference": "white tin, in space group 141"}, "method": {"name": "r²SCAN without spin–orbit coupling, with a core electron lifted to the Fermi level on one atom in a supercell of 72 atoms, and the valence electrons relaxed (ΔSCF). Our own script subtracts the reference crystal's result", "program": "VASP 6.6.1", "known_error": "In our tests on 43 lines of metals it missed the measured shifts by 0.3 eV on average, and Pd's and Pt's in intermetallics were about 0.6 too high."}, "notes": ["A positive shift is a higher binding energy than the reference's. The initial-state part is from the level's depth in the ground state, and the screening part is positive where the hole is screened less well than in the reference. Satellites, vibrations and surfaces are left out.", "The level's depth is from the crystal's own cell, and the screening part from two runs of the supercell with the same settings, with the hole and without. There the hole's atom is a species of its own, and the others may have softer PAW files.", "The reference was calculated at its measured structure."], "values": {"binding_energy_from_the_fermi_level_eV": 485.08, "binding_energy_shift_eV": 0.18, "initial_state_part_eV": 0.06, "screening_part_eV": 0.12, "counted_from": "the Fermi level", "reference_counted_from": "the Fermi level"}, "structure": {"cell": {"a": 3.329, "c": 14.432}, "sites": [["Hf", "4f", "1/3", "2/3", 0.585], ["Sn", "2c", "1/3", "2/3", 0.25], ["C", "2a", 0, 0, 0]], "relaxed_in": "r²SCAN", "starting_structure": "a calculated one from the Materials Project"}, "ground_state": {"method": "r²SCAN", "program": "our DFT code", "energy_above_hull_meV_per_atom": 0, "magnetic_order": "none"}, "run_times": {"this_property": ["VASP, r²SCAN ground state with its core levels, 2 runs: 51 s (2 atoms, 4,320 k-points) and 69 s (8 atoms, 900 k-points) on 16 vCPUs (AMD EPYC).", "VASP, r²SCAN ΔSCF core-level binding energy from a ground state and a core-hole run, 2 runs: 2.8 min (32 atoms, 3×3×3 k-mesh) and 13 min (72 atoms, 48 k-points) on 16 vCPUs.", "Together these used 4.7 vCPU-hours.", "Its runs, timed or not, include those on its reference."]}}